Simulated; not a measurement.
{"formula": "TiIrBi", "space_group": "F-43m", "property": "band gap", "method": {"name": "HSE06, without phonons or spin–orbit coupling, but for the values that name the coupling", "program": "dft", "known_error": "In our tests on nine compounds of Pd, Pt or Ir without moments, none an oxide, fluoride or chloride, HSE06 missed the measured gap by 0.3 eV on average, either way."}, "notes": ["In our tests on eight semiconductors of Ru or Ir, HSE06's gaps were 0.3 eV wider than measured on average, and r²SCAN's were the nearer in six.", "The change that spin–orbit coupling makes to the gap is from HSE06 made self-consistent with it."], "values": {"band_gap_eV": 1.31, "gap_type": "direct", "valence_top_at": "Γ", "conduction_bottom_at": "Γ", "least_direct_gap_eV": 1.31, "band_gap_with_spin_orbit_eV": 1.25, "least_direct_gap_with_spin_orbit_eV": 1.25}, "structure": {"cell": {"a": 6.267}, "sites": [["Ti", "4a", 0, 0, 0], ["Ir", "4c", 0.25, 0.25, 0.25], ["Bi", "4b", 0.5, 0.5, 0.5]], "relaxed_in": "r²SCAN", "starting_structure": "a calculated one from the Alexandria database"}, "ground_state": {"method": "r²SCAN", "program": "dft", "energy_above_hull_meV_per_atom": 77, "band_gap_eV": 0.93, "band_gap_with_spin_orbit_eV": 0.86, "magnetic_order": "none"}, "notes_on_the_results": {"notes": ["The coupling changes the ground state's gap by at most a third, and on average narrows its direct gaps by under a third of the least one, so the bands are taken not to be inverted by it."]}, "run_times": {"this_property": ["HSE06 single point with band energies (3 atoms, 6×6×6 k-mesh, bands at 1 k-point): 8 s on 16 vCPUs (AMD EPYC).", "HSE06+SOC single point (3 atoms, 6×6×6 k-mesh): 30 s on 16 vCPUs (AMD EPYC).", "Together these used 10 vCPU-minutes."]}}